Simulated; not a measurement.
{"material": "amorphous SiO₂/largely crystalline HfO₂ with an oxide layer of 75% Pb and 25% V", "family": "dipole layers between amorphous silica and largely crystalline hafnia", "design": {"dopant": "Pb", "codopant": "V", "share": 25}, "added_cations_1e14_per_cm2": {"Pb": 5.44, "V": 1.81}, "method": "Learned potentials made this structure. NEP89 quenched the two films, and PET-MAD relaxed them, and then, with every mass set to 25 u, melted the middle of the stack at 5000 K, held it at 3200 K for 4.5 ps, cooled it to 1400 K in 9 ps and then to 100 K, and relaxed it. r²SCAN at 500 eV (PAW, Γ point, dipole correction) then relaxed it for up to 12 steps, towards 0.12 eV/Å. Atoms tagged 0 stayed where the potentials put them, and those tagged 2 moved as one body. The undoped stacks' and crystalline oxides' values were calculated beforehand in the DFT code, with the same PAW files. A threshold shift is the vacuum step of a blank, which is the same stack with a layer of HfO₂, less this stack's.", "check_against_measurements": "This method missed its check: for six elements, differences between mean shifts were 0.32 V off, where 0.25 was allowed and predicting no change gives 0.44. That supports a large change's direction, and not its size. The other quantities are unchecked. No measured shift was compared for Pb. No measured shift was compared for V.", "limits": "There is no silicon channel, gate metal or fixed charge, and the layer was put at the interface by hand. The potentials have no explicit long-range electrostatics. PET-MAD's energies favour large dipoles more than r²SCAN's do, so it probably exaggerates differences between layers. The slab's free faces can set its gap. The melt's height is fixed by an assumed volume for each oxide, which the added thickness mostly repeats.", "note": "This is one small glass. Its step scatters from glass to glass by 0.6 to 1.2 V, depending on the layer, so only the mean of many is a prediction. A state's shares are as the DFT code divides it among the atoms, and another division would give other shares.", "zero_of_the_shifts": "The blank only adds HfO₂ to HfO₂, which should shift nothing, yet its vacuum step lies 0.26 ± 0.05 V from that of the stack with no layer, for an unknown cause. So the zero of these shifts is unsure by about that much, and those from the blank were mostly more negative than the measured ones.", "threshold_shift_of_all_cells_V": {"mean": -0.784, "standard_error": 0.07, "cells": 127, "mean_from_the_stack_with_no_layer": -0.523}, "r2SCAN": {"vacuum_step_hafnia_less_silica_eV": -0.623, "slab_gap_eV": 2.755, "highest_filled_state_shares": {"O": 0.74, "Si": 0.0, "Hf": 0.02, "Pb": 0.23, "V": 0.0}, "lowest_empty_state_shares": {"O": 0.28, "Si": 0.0, "Hf": 0.02, "Pb": 0.04, "V": 0.67}, "threshold_shift_V": -0.799, "largest_force_left_eV_per_angstrom": 0.479, "dopants": {"Pb": {"effective_coordination_number": 2.97, "oxygen_bond_angstrom": 2.268, "share_of_its_oxygens_on_Si": 0.29, "share_of_its_oxygens_on_Hf": 0.5}, "V": {"effective_coordination_number": 3.92, "oxygen_bond_angstrom": 1.71, "share_of_its_oxygens_on_Si": 0.0, "share_of_its_oxygens_on_Hf": 0.62}}, "Si_O_Si_bridges": 46, "oxygens_on_one_Si": 4, "O_O_bonds": 0}, "structure_from_the_learned_potentials": {"cell_angstrom": [10.5, 10.5, 30.0], "elements": "O O Si O O O O O O Si Si O Si Si Si O O O Si O O O Si O O O Si Si O O Si O O O Si O Si O O Si O O O O O Si O Si O Si Si O O Si Si Si O O O O O Si O O O O Si Si O O O O Hf Hf O Hf O O Hf O Hf O O Hf Hf O Hf O Hf O O O O O O Hf O O O O O Hf O Hf O O Hf Hf O O Hf O O O O O O O O O Hf O O O O Hf O O Hf Hf Hf O O Hf O Hf Hf O O O O O Hf O Pb O O Pb Pb O O O Pb O V O V O O O O Pb Pb", "tags": "1000010001111101010001000001111010010001110111011001110010010001001010101112121211112221212222111111221111212121222121221211221211112222222211221111111111111111111", "positions_angstrom": [[5.386, 4.253, 10.289], [2.27, 1.735, 8.499], [4.449, 5.534, 6.301], [8.019, 7.15, 5.309], [8.524, 3.012, 6.533], [10.035, 5.414, 10.492], [5.318, 6.712, 5.56], [0.569, 9.319, 8.749], [6.514, 10.289, 7.799], [3.018, 0.799, 9.576], [1.149, 8.033, 12.28], [5.87, 8.531, 9.864], [0.352, 2.76, 12.84], [2.289, 0.418, 12.338], [6.81, 8.898, 8.616], [1.198, 1.323, 13.123], [5.598, 1.404, 5.936], [8.333, 9.055, 9.234], [6.651, 0.181, 6.201], [6.735, 7.722, 7.507], [9.37, 0.597, 7.952], [3.778, 0.945, 12.712], [8.494, 4.187, 7.646], [1.124, 5.967, 8.424], [9.398, 8.479, 7.0], [2.342, 7.92, 7.278], [1.857, 1.486, 6.911], [9.503, 3.846, 10.314], [4.472, 1.175, 10.189], [10.194, 8.402, 12.851], [6.443, 3.792, 11.448], [7.057, 4.287, 8.346], [3.806, 5.175, 12.974], [2.818, 5.676, 6.207], [5.484, 4.293, 8.691], [9.657, 2.604, 13.85], [4.62, 2.615, 6.434], [8.17, 0.663, 5.764], [8.886, 5.684, 7.23], [6.068, 8.513, 11.489], [2.118, 9.318, 12.571], [5.029, 7.386, 12.096], [1.88, 10.378, 6.679], [5.804, 10.078, 11.937], [10.425, 2.891, 11.236], [0.998, 6.066, 10.043], [4.791, 5.529, 7.897], [2.274, 5.238, 12.482], [7.525, 8.114, 11.988], [1.972, 9.331, 7.913], [1.638, 6.504, 6.958], [7.982, 3.789, 10.907], [1.417, 4.001, 13.099], [5.181, 6.063, 13.072], [9.27, 1.555, 6.629], [6.573, 7.714, 5.887], [1.068, 7.559, 10.693], [0.367, 1.914, 6.352], [4.869, 4.063, 5.702], [6.023, 2.299, 11.972], [4.868, 2.918, 8.035], [9.285, 6.987, 6.347], [3.149, 9.836, 8.905], [6.338, 4.978, 12.561], [9.59, 3.572, 8.674], [6.321, 9.27, 5.414], [5.067, 1.003, 11.702], [9.541, 9.507, 8.256], [1.977, 0.728, 10.798], [3.066, 2.214, 6.114], [2.134, 5.209, 10.844], [0.346, 6.641, 5.956], [4.873, 4.294, 20.598], [8.382, 4.257, 20.619], [1.425, 0.731, 19.108], [3.129, 0.723, 23.154], [6.72, 0.459, 21.019], [8.379, 9.814, 22.675], [4.709, 9.45, 20.478], [6.628, 7.41, 24.688], [10.149, 1.847, 19.308], [3.103, 5.213, 17.434], [10.155, 8.423, 20.916], [6.606, 1.72, 19.435], [10.128, 5.97, 23.165], [3.125, 4.596, 24.639], [8.382, 3.306, 24.262], [6.692, 5.705, 21.006], [4.88, 8.557, 24.259], [0.926, 3.363, 18.765], [1.38, 7.086, 22.873], [4.877, 1.841, 22.868], [4.879, 7.089, 22.87], [3.127, 9.847, 24.622], [6.518, 8.445, 20.8], [8.333, 9.494, 20.622], [2.9, 8.412, 20.241], [3.118, 0.365, 21.024], [3.129, 2.404, 17.212], [8.334, 8.114, 19.115], [10.127, 7.409, 24.688], [3.129, 5.97, 23.165], [5.072, 5.544, 19.024], [1.359, 4.448, 20.521], [0.582, 8.803, 18.653], [5.042, 2.949, 18.976], [6.628, 5.973, 23.162], [3.235, 1.71, 19.094], [10.133, 2.156, 24.682], [8.462, 5.559, 18.994], [8.379, 8.56, 24.26], [4.857, 0.41, 19.094], [8.384, 4.565, 22.682], [1.383, 1.84, 22.863], [1.374, 9.812, 22.675], [8.291, 0.244, 18.947], [6.631, 9.852, 24.631], [6.828, 6.78, 17.19], [4.884, 9.813, 22.676], [10.134, 4.598, 24.64], [1.332, 9.703, 20.511], [3.129, 2.153, 24.688], [6.608, 3.164, 20.915], [3.235, 5.68, 20.938], [4.874, 4.562, 22.683], [4.878, 3.306, 24.264], [10.05, 5.696, 21.035], [6.629, 4.599, 24.633], [3.304, 6.699, 18.896], [6.637, 6.968, 19.32], [10.037, 7.023, 19.424], [1.35, 6.073, 19.27], [8.377, 7.089, 22.871], [10.131, 0.721, 23.155], [6.629, 2.159, 24.684], [1.379, 8.556, 24.26], [6.629, 0.724, 23.157], [3.131, 7.406, 24.691], [10.128, 9.85, 24.63], [8.38, 1.84, 22.869], [10.042, 0.481, 20.926], [3.039, 3.174, 20.501], [1.382, 3.305, 24.261], [1.379, 4.561, 22.68], [4.853, 3.99, 16.925], [8.338, 2.83, 19.124], [4.949, 8.067, 18.838], [8.459, 5.417, 16.719], [8.789, 6.667, 12.826], [10.279, 6.848, 17.14], [8.041, 9.898, 16.023], [1.676, 6.664, 13.021], [9.708, 0.088, 14.3], [10.173, 3.18, 20.873], [8.212, 0.602, 17.185], [2.567, 7.799, 17.186], [0.92, 8.216, 17.04], [6.831, 1.568, 17.241], [5.605, 6.488, 14.549], [0.619, 9.273, 15.807], [9.672, 1.467, 17.066], [1.501, 3.847, 16.663], [5.632, 8.165, 16.029]]}, "structure_after_r2SCAN": {"cell_angstrom": [10.5, 10.5, 30.0], "elements": "O O Si O O O O O O Si Si O Si Si Si O O O Si O O O Si O O O Si Si O O Si O O O Si O Si O O Si O O O O O Si O Si O Si Si O O Si Si Si O O O O O Si O O O O Si Si O O O O Hf Hf O Hf O O Hf O Hf O O Hf Hf O Hf O Hf O O O O O O Hf O O O O O Hf O Hf O O Hf Hf O O Hf O O O O O O O O O Hf O O O O Hf O O Hf Hf Hf O O Hf O Hf Hf O O O O O Hf O Pb O O Pb Pb O O O Pb O V O V O O O O Pb Pb", "tags": "1000010001111101010001000001111010010001110111011001110010010001001010101112121211112221212222111111221111212121222121221211221211112222222211221111111111111111111", "positions_angstrom": [[5.366, 4.246, 10.285], [2.27, 1.735, 8.499], [4.449, 5.534, 6.301], [8.019, 7.15, 5.309], [8.524, 3.012, 6.533], [9.996, 5.428, 10.468], [5.318, 6.712, 5.56], [0.569, 9.319, 8.749], [6.514, 10.289, 7.799], [2.966, 0.788, 9.599], [1.111, 8.036, 12.241], [5.838, 8.621, 9.845], [0.318, 2.785, 12.848], [2.158, 0.433, 12.367], [6.81, 8.898, 8.616], [1.065, 1.344, 13.122], [5.598, 1.404, 5.936], [8.332, 9.049, 9.228], [6.651, 0.181, 6.201], [6.735, 7.722, 7.507], [9.37, 0.597, 7.952], [3.649, 0.998, 12.749], [8.494, 4.187, 7.646], [1.124, 5.967, 8.424], [9.398, 8.479, 7.0], [2.342, 7.92, 7.278], [1.857, 1.486, 6.911], [9.48, 3.869, 10.316], [4.387, 1.237, 10.231], [10.154, 8.405, 12.733], [6.423, 3.792, 11.441], [7.057, 4.287, 8.346], [3.788, 5.161, 12.876], [2.818, 5.676, 6.207], [5.484, 4.293, 8.691], [9.57, 2.798, 13.836], [4.62, 2.615, 6.434], [8.17, 0.663, 5.764], [8.886, 5.684, 7.23], [5.981, 8.577, 11.466], [2.086, 9.32, 12.587], [4.93, 7.385, 11.892], [1.88, 10.378, 6.679], [5.65, 10.114, 11.956], [10.398, 2.919, 11.249], [0.96, 6.062, 10.038], [4.791, 5.529, 7.897], [2.228, 5.242, 12.462], [7.407, 8.208, 12.025], [1.972, 9.331, 7.913], [1.638, 6.504, 6.958], [7.953, 3.731, 10.9], [1.388, 4.02, 13.136], [5.125, 6.098, 12.881], [9.27, 1.555, 6.629], [6.573, 7.714, 5.887], [1.112, 7.554, 10.66], [0.367, 1.914, 6.352], [4.869, 4.063, 5.702], [5.943, 2.329, 12.04], [4.868, 2.918, 8.035], [9.285, 6.987, 6.347], [3.149, 9.836, 8.905], [6.33, 5.018, 12.517], [9.59, 3.572, 8.674], [6.321, 9.27, 5.414], [4.94, 1.053, 11.748], [9.541, 9.507, 8.256], [1.909, 0.694, 10.8], [3.066, 2.214, 6.114], [2.07, 5.166, 10.836], [0.346, 6.641, 5.956], [2.812, 4.39, 20.174], [6.309, 4.36, 20.196], [-0.659, 0.798, 18.68], [1.059, 0.804, 22.735], [4.681, 0.562, 20.559], [6.308, 9.896, 22.256], [2.638, 9.562, 20.05], [4.557, 7.491, 24.269], [8.092, 1.95, 18.969], [1.109, 5.329, 16.986], [8.084, 8.505, 20.508], [4.537, 1.822, 18.985], [8.058, 6.052, 22.746], [1.054, 4.678, 24.22], [6.312, 3.387, 23.842], [4.627, 5.79, 20.601], [2.81, 8.639, 23.84], [-1.045, 3.382, 18.416], [-0.69, 7.168, 22.454], [2.807, 1.923, 22.449], [2.809, 7.17, 22.451], [1.056, 9.928, 24.203], [4.462, 8.559, 20.396], [6.272, 9.59, 20.202], [0.82, 8.504, 19.828], [1.035, 0.459, 20.602], [1.016, 2.538, 16.772], [6.274, 8.235, 18.694], [8.057, 7.49, 24.269], [1.059, 6.051, 22.746], [3.008, 5.663, 18.638], [-0.692, 4.556, 20.118], [-1.499, 8.895, 18.251], [2.975, 3.059, 18.523], [4.558, 6.054, 22.743], [1.12, 1.839, 18.662], [8.062, 2.238, 24.262], [6.401, 5.688, 18.63], [6.309, 8.642, 23.841], [2.768, 0.541, 18.681], [6.314, 4.646, 22.263], [-0.687, 1.922, 22.444], [-0.696, 9.894, 22.256], [6.337, 0.369, 18.486], [4.561, 9.934, 24.212], [4.772, 6.864, 16.844], [2.814, 9.895, 22.257], [8.063, 4.68, 24.22], [-0.728, 9.785, 20.104], [1.058, 2.234, 24.269], [4.544, 3.25, 20.458], [1.142, 5.77, 20.513], [2.804, 4.644, 22.263], [2.808, 3.387, 23.844], [8.009, 5.784, 20.62], [4.559, 4.681, 24.214], [1.262, 6.804, 18.47], [4.564, 7.078, 18.928], [7.96, 7.108, 19.019], [-0.729, 6.134, 18.802], [6.307, 7.171, 22.452], [8.06, 0.803, 22.736], [4.558, 2.24, 24.265], [-0.691, 8.638, 23.84], [4.558, 0.805, 22.737], [1.061, 7.488, 24.272], [8.058, 9.932, 24.211], [6.31, 1.922, 22.449], [7.974, 0.572, 20.526], [1.001, 3.27, 20.1], [-0.689, 3.386, 23.842], [-0.691, 4.642, 22.261], [2.754, 3.982, 16.441], [6.301, 2.929, 18.667], [2.876, 8.185, 18.462], [6.348, 5.455, 16.251], [8.634, 7.024, 13.306], [8.223, 6.988, 16.633], [5.981, 9.844, 15.711], [1.694, 6.689, 13.009], [8.416, 0.842, 14.265], [8.102, 3.267, 20.483], [6.161, 0.649, 16.73], [0.487, 7.898, 16.803], [-1.135, 8.332, 16.652], [4.767, 1.588, 16.782], [5.493, 6.71, 14.31], [-1.328, 9.457, 15.422], [7.601, 1.549, 16.359], [-0.616, 4.099, 16.316], [4.178, 8.316, 15.378]]}, "run_times": ["melt and quench of 2 cells with the learned potential PET-MAD, 64 runs (163 atoms): 3,244 to 5,828 s each on 4 vCPUs (AMD EPYC, Intel Xeon).", "r²SCAN relaxation, 127 runs (163 atoms): 108 to 819 s each on 16 vCPUs (AMD EPYC, Intel Xeon).", "HSE06 single point, 4 runs (163 atoms): 756 to 891 s each on 16 vCPUs (AMD EPYC)."]}